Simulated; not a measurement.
{"formula": "ScAu2", "space_group": "I4/mmm", "property": "relaxed structure and ground state", "method": {"name": "rVV10", "program": "VASP 6.6.1", "in_general": "The crystal is relaxed with density functional theory in VASP, a plane-wave PAW code, using rVV10, a nonlocal van der Waals functional, with spin. DFT starts from a learned potential's guess (PET-MAD or PET-OMat) where that lies near the starting structure, and from the starting structure too where the guess goes far. A few collinear magnetic orders are tried wherever a moment survives, and the relaxation keeps the starting symmetry unless such an order lowers it. All this is at 0 K, for perfectly ordered crystals, without zero-point energy, spin–orbit coupling or a Hubbard U. VASP gives the energies, forces and stresses, and our own optimiser moves the atoms and the cell, with the stress corrected for the finite cutoff."}, "structure": {"cell": {"a": 3.59, "c": 8.901}, "sites": [["Sc", "2a", 0, 0, 0], ["Au", "4e", 0, 0, 0.3377]], "relaxed_in": "rVV10", "starting_structure": "a calculated one from the Materials Project", "before_relaxation": {"space_group": "I4/mmm", "cell": {"a": 3.544, "c": 8.777}, "sites": [["Sc", "2a", 0, 0, 0], ["Au", "4e", 0, 0, 0.3369]]}}, "values": {"volume_Å3_per_atom": 19.11, "density_g_per_cm3": 12.71, "formation_energy_eV_per_atom": -0.822, "band_gap_eV": 0.0, "magnetic_order": "none"}, "notes_on_the_results": {"notes": ["Relaxed ScAu₂: space group I4/mmm, 3 atoms in the primitive cell, 19.11 Å³ per atom, 12.71 g/cm³", "Neighbours: Sc has 10 Au (8 at 2.92 and 2 at 3.01 Å) and 4 Sc at 3.59 Å. Au has 5 Au (1 at 2.89 and 4 at 2.98 Å) and 5 Sc (4 at 2.92 and 1 at 3.01 Å).", "Formation energy: −0.822 eV per atom, from hcp Sc (space group P6_3/mmc) and fcc Au (space group Fm-3m).", "Magnetism: no moments. No lower state came from starting with parallel spins.", "Band gap (rVV10): none, so it is a metal. The density of states at the Fermi level, averaged over about 0.1 eV, is 0.38 per eV per atom."]}, "run_times": {"this_calculation": ["VASP, rVV10 single point, 3 runs (3 atoms, light settings): from 18 s (400 k-points) to 44 s (400 k-points, spin-polarised) on 16 vCPUs, summing to 83 s.", "The learned potential PET-OMat, finite-difference Hessian to precondition DFT's relaxation, 2 runs (3 atoms): 9 s each on 4 vCPUs (AMD EPYC).", "VASP, rVV10 relaxation, 2 runs (3 atoms): 80 s (400 k-points, 4 steps) and 2.7 min (1,944 k-points, 3 steps) on 16 vCPUs.", "VASP, rVV10 single point with band energies (3 atoms, 864 k-points, bands at 184 k-points): 57 s on 16 vCPUs (AMD EPYC).", "Together these used 1.7 vCPU-hours."]}}